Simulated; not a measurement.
{"formula": "C20H14O2", "space_group": "P-1", "property": "orbital make-up of the electronic states", "method": {"name": "r²SCAN+rVV10, with Löwdin's projections of the states", "program": "our DFT code", "known_error": "In our tests on 61 crystals, our DFT code and VASP agreed within 0.05 eV on a centre and 1 point on a share nine times in ten, but another choice of orbitals often changes a share by 10 to 60% of itself, and typically moves a centre by 0.1 eV, or by 0.3 for an early metal's d and 0.7 for a metal's p."}, "notes": ["Our DFT code projects the states on free atoms' orbitals, made orthogonal by Löwdin's method, and our own script averages over energy, so counts and shares are approximate.", "A shell's centre is the mean energy of the middle 80% of its filled states, over all its element's atoms, and its marks are the means around their 10% and 90% points. Its count includes its share of the bonds, so a formally empty shell has one too.", "What a shell has below the lowest energy that is counted, as in the 2s bands of N, O and F, is left out, so its count can be short.", "Energies are from the valence-band top, and states are counted down to −12 eV. A shell may have gaps between its marks, so its centre is a mean and needn't be a level. Weight in a distant band can pull a mark far out, and the centre too.", "The shares of the highest filled and the lowest empty state are means over any states that are degenerate with them. Those within 0.3 eV can differ, since a flatter band nearby can outweigh that state.", "The rest of the states lies in shells that aren't named, such as most elements' outer s, or in no orbital, as between the atoms.", "The remaining notes are on the crystal's structure and ground state.", "In a crystal of molecules, the gap in r²SCAN+rVV10 was typically 35 to 45% narrower than by G₀W₀ in our tests."], "structure": {"cell": {"a": 6.359, "b": 7.184, "c": 8.686, "alpha": 68.93, "beta": 82.37, "gamma": 63.92}, "sites": [["C", "2i", 0.0099, 0.1834, 0.1372], ["C", "2i", 0.0321, 0.2068, 0.2852], ["C", "2i", 0.1636, 0.213, 0.0104], ["C", "2i", 0.2087, 0.262, 0.3074], ["C", "2i", 0.2454, 0.2656, 0.4713], ["C", "2i", 0.3407, 0.2658, 0.0328], ["C", "2i", 0.3538, 0.589, 0.3617], ["C", "2i", 0.363, 0.2909, 0.1799], ["C", "2i", 0.3753, 0.3898, 0.4825], ["C", "2i", 0.4787, 0.6972, 0.3788], ["H", "2i", 0.0836, 0.8211, 0.6144], ["H", "2i", 0.1258, 0.862, 0.878], ["H", "2i", 0.1479, 0.1945, 0.8943], ["H", "2i", 0.2342, 0.6616, 0.2568], ["H", "2i", 0.4621, 0.2867, 0.9354], ["H", "2i", 0.463, 0.8519, 0.2863], ["H", "2i", 0.5051, 0.326, 0.1981], ["O", "2i", 0.1784, 0.1618, 0.5972]], "relaxed_in": "r²SCAN+rVV10", "starting_structure": "a measured one from the Crystallography Open Database"}, "values": {"filled_shells": {"C 2p": {"electrons_per_atom": 2.8, "centre_eV": -4.34, "lower_mark_eV": -9.2, "upper_mark_eV": -0.6}, "H 1s": {"electrons_per_atom": 0.7, "centre_eV": -5.31, "lower_mark_eV": -9.4, "upper_mark_eV": -2.5}, "O 2p": {"electrons_per_atom": 4.6, "centre_eV": -2.87, "lower_mark_eV": -6.1, "upper_mark_eV": -0.1}}, "shares_within_0.3_eV_of_the_valence_band_top_percent": {"O 2p": 53, "C 2p": 42, "H 1s": 1, "the rest": 3}, "shares_within_0.3_eV_of_the_conduction_band_bottom_percent": {"C 2p": 73, "O 2p": 23, "the rest": 3}, "shares_of_the_highest_filled_state_percent": {"O 2p": 51, "C 2p": 44, "H 1s": 1, "the rest": 3}, "shares_of_the_lowest_empty_state_percent": {"C 2p": 70, "O 2p": 26, "H 1s": 1, "the rest": 3}}, "ground_state": {"method": "r²SCAN+rVV10", "program": "our DFT code", "energy_above_hull_meV_per_atom": 198, "magnetic_order": "none"}, "notes_on_the_results": {"notes": ["The remaining notes are on the crystal's structure and ground state.", "Its volume ends 9% smaller than in the measured structure from which it began. The calculation leaves out thermal and zero-point expansion."]}, "run_times": {"this_property": ["Our DFT code, r²SCAN+rVV10 single point with density of states (36 atoms, 60 k-points, 630-point k-mesh for the density of states): 63 s on 16 vCPUs (AMD EPYC)."]}}